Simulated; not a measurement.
{"material": "amorphous Ni₅₂B₄₀P₈", "nominal_atomic_percent": {"B": 40.0, "Ni": 52.0, "P": 8.0}, "how_its_cells_were_made": "The learned potential PET-MAD-S 1.6 cooled 6 melts of about 100 atoms (starting temperature 2100 to 2500 K) at 57 to 70 K/ps, with its pressure corrected to DFT's, to 45% of their starting temperature, and then to 300 K in a few ps. VASP, in r²SCAN at one k-point, without spin, then relaxed each glass's atoms and volume at 0 K. So fast a quench leaves more disorder than a real glass has, and the composition may really crystallise or unmix.", "cell": "Number 2 of 6. One cell's values scatter about the glass's.", "atoms_in_the_cell": {"B": 40, "Ni": 52, "P": 8}, "structure": {"method": "A learned potential's quench, relaxed in r²SCAN by VASP.", "cubic_cell_side_angstrom": 9.684, "positions_angstrom": {"B": [[8.31, 9.25, 4.94], [9.23, 7.16, 7.19], [0.65, 4.07, 7.45], [4.88, 4.62, 9.47], [4.01, 3.38, 5.78], [7.21, 8.05, 7.34], [1.73, 4.1, 8.78], [8.83, 8.1, 3.72], [1.93, 2.77, 7.41], [6.97, 6.98, 8.7], [4.87, 2.5, 2.79], [4.62, 8.54, 4.72], [7.31, 5.08, 4.27], [6.63, 0.89, 0.02], [3.01, 9.53, 4.98], [2.59, 7.42, 1.47], [6.4, 8.38, 2.04], [8.08, 0.89, 8.67], [9.43, 0.25, 0.02], [4.98, 4.31, 2.76], [1.0, 8.14, 6.76], [3.9, 0.06, 7.94], [9.38, 5.44, 6.99], [0.85, 1.37, 1.0], [8.3, 1.73, 7.26], [6.44, 7.44, 0.57], [1.51, 0.43, 9.3], [3.8, 1.48, 1.93], [6.18, 5.6, 5.47], [5.4, 2.07, 5.98], [0.47, 9.14, 3.09], [8.36, 1.21, 5.67], [5.04, 8.7, 3.04], [4.92, 5.43, 1.36], [4.67, 3.0, 8.91], [7.18, 2.56, 6.13], [5.77, 9.1, 0.57], [2.62, 0.72, 1.0], [7.36, 4.37, 5.86], [6.85, 9.01, 5.95]], "Ni": [[1.15, 8.89, 1.29], [3.53, 4.39, 7.9], [3.95, 2.01, 7.37], [9.5, 5.22, 1.53], [4.57, 7.53, 1.41], [6.73, 8.31, 4.06], [8.4, 3.3, 4.48], [5.73, 3.48, 4.44], [8.81, 9.27, 6.92], [5.57, 7.41, 6.15], [2.56, 2.3, 9.31], [3.2, 5.97, 0.04], [5.7, 3.96, 6.91], [6.63, 5.47, 0.27], [0.35, 2.37, 6.18], [0.23, 2.02, 8.57], [0.92, 7.17, 2.93], [8.86, 6.12, 9.01], [0.23, 2.87, 2.22], [3.1, 8.15, 3.39], [4.91, 0.13, 6.24], [8.37, 1.84, 0.79], [1.02, 9.13, 5.02], [5.65, 6.06, 3.46], [4.29, 0.77, 3.79], [2.63, 1.72, 5.42], [6.35, 1.9, 7.99], [1.57, 6.06, 7.75], [0.59, 6.55, 5.47], [4.6, 0.99, 9.64], [4.18, 5.42, 5.63], [0.53, 8.29, 8.68], [3.21, 5.7, 2.47], [1.07, 4.78, 3.58], [7.42, 6.05, 7.05], [7.84, 7.02, 2.08], [6.64, 1.12, 4.63], [3.35, 3.5, 3.82], [5.33, 8.31, 8.46], [6.2, 3.0, 0.52], [2.03, 4.22, 5.85], [7.17, 4.26, 2.43], [2.91, 7.76, 5.99], [9.3, 1.12, 3.94], [7.76, 8.74, 9.35], [1.9, 0.93, 2.95], [3.87, 3.53, 1.28], [8.3, 3.8, 7.59], [2.02, 0.22, 7.31], [3.03, 8.7, 9.39], [5.99, 0.84, 2.05], [8.39, 9.39, 2.08]], "P": [[1.18, 2.73, 4.19], [8.25, 3.99, 0.2], [1.03, 6.74, 0.43], [8.9, 5.93, 3.69], [2.52, 6.14, 4.46], [3.86, 6.61, 7.65], [1.71, 4.06, 1.05], [7.65, 2.11, 2.8]]}}, "density": {"method": "The volume that VASP's r²SCAN gave after the learned potential's quench.", "known_error": "Against 31 measured amorphous metals it was 3% high on average, and its root-mean-square error in a change was 9%.", "g_per_cm3": 6.82}, "resistivity": {"method": "Calculated by the Kubo–Greenwood formula, in r²SCAN without spin, by our plane-wave PAW DFT code, at 500 eV on a shifted 3×3×3 mesh. The formula's delta function is broadened to a half-width of 0.1 eV at 1/e of its height. The conductivity is averaged over the axes. The structure is VASP's relaxed one, with no thermal motion, so the temperature enters only by the Fermi function. Spin–orbit coupling, localisation beyond the cell, and a real sample's impurities, voids and surfaces are left out.", "known_error": "It narrowly missed our bar on 93 measured amorphous metals with under 40% of Mn, Fe and Co. It was about 10% low on average, and the root-mean-square error of the logarithm was 26% (32% among films), against 53% for one constant. By a split made afterwards, the 71 that are based on transition metals give 21% against 28%, with 83% of clearly different pairs in the right order, where our bar is 85%. All ten that measure over 300 µΩ cm came out at 0.4 to 0.7 of that. Only one of the 93 held nitrogen, and none was a boride or phosphide of an early transition metal.", "at_300_k_microohm_cm": 187.0, "at_other_broadenings_microohm_cm": {"0.05 eV": 193.0, "0.2 eV": 190.0, "0.4 eV": 187.0}, "notes_on_the_results": {"cautions": ["Among the checked alloys that were calculated at 100 to 200 µΩ cm, one constant did as well as this method (22%), so a small difference from another such alloy may not be real."]}}, "density_of_states": {"method": "Our sums over the same levels, in r²SCAN without spin, by our plane-wave PAW DFT code, each broadened by exp(−x²/s²) with s = 0.15 eV, and counting both spins.", "known_error": "It wasn't checked against measurements. A measured Sommerfeld coefficient is larger than the bare one, by the electrons' coupling to vibrations and spins.", "at_the_fermi_level_per_ev_and_atom": 0.38}, "run_times": ["r²SCAN ground state and Kubo–Greenwood sums in our DFT code (100 atoms): 117 s on 16 vCPUs (AMD EPYC)."]}